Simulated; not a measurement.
{"fragment": "chain-C6", "formula": "C6", "abbreviations": {"chain-C6": "a chain of bare carbon atoms, C6"}, "face": "Mo(321)", "about": "Part of a survey of atoms and small clusters of C, B, Si and P, some with N or O, which a precursor or co-reactant might leave in the thermal atomic layer deposition of Mo on itself. The slab was cut from the crystal at rev-vdW-DF2's lattice (a = 3.149 Å), and is 8.2 Å thick, with its lowest 45% of atoms held. It has narrow (110) terraces, between close-packed steps. In rev-vdW-DF2's tests of this slab with Cl, CO and an adatom, a finer k-mesh than the energies' moved an energy of adsorption by up to 0.02 eV (0.9%), a wider cell (where the site was the same) by 0.010 eV (0.5%), and more held layers by 0.007 eV (0.4%), where the percentages are of those energies' mean size.", "method": "Plane-wave PAW DFT. rev-vdW-DF2 made the structures and vibrations, from starts that learned potentials proposed, and r²SCAN+rVV10, optB88-vdW and RPBE are single points on those structures. optB88-vdW is close kin to rev-vdW-DF2, so their agreement shows little, and RPBE has no dispersion, so it binds large fragments too weakly. A star marks what is adsorbed. Each fragment is alone in its cell on a clean face, where a film that grows is crowded and rough. Energies are electronic, with no zero-point energy unless they say so. The slab is Mo66, with its lowest 30 atoms held, in a cell of 1.11 nm² by 22.5 Å, with a dipole correction. Its k-mesh is 2×2 shifted for structures and 3×3 for energies, which are extrapolated from a Gaussian smearing of 0.2 eV. Each energy had a search for lower electronic states. rev-vdW-DF2's also tested for a magnet, and the other methods have spin only where it found one. Free molecules and solids were relaxed in rev-vdW-DF2 too, in cells and meshes of their own, and each method has one cutoff for them and the slab. Atoms count as bonded within 1.22 times the sum of their covalent radii plus 0.1 Å, and hollows of different stacking aren't told apart. Wavenumbers are with the slab held still, so by the reduced mass the stretch of a bond to one of its atoms is too low, by up to about half where that atom is much the lighter.", "search": "The learned potential PET-MAD relaxed 112 starts, which were made by docking it at random sites. It then tried 96 changes to the lowest. Another learned potential relaxed 144 more starts. DFT relaxed 6 of the proposed structures.", "known_errors": ["Against 9 binding energies of H, O and small molecules on Ru, Rh and Ir, derived from measurements, the mean absolute error was 0.33 eV (29% of the mean size) in rev-vdW-DF2, 0.49 (43%) in r²SCAN+rVV10, 0.33 (29%) in optB88-vdW and 0.29 (25%) in RPBE. In rev-vdW-DF2, all of them were too strong. RPBE's error is mostly that of NH₃ and two alkanes, which it binds too weakly or not at all. In rev-vdW-DF2, 7 differences between them of over 0.2 eV (0.61 on average) were 25% off, and 100% had the right sign. So rev-vdW-DF2 missed our pass mark (0.2 eV and 25%, with differences under 50% off and 85% right in sign). Trends between faces are barely tested. No measured case had a halogen, a precursor or a large ligand, or was on Mo or a compound.", "No measured case had B, Si, P, a bare cluster or a C–C scission, and the error in an energy of formation grows with each atom.", "A random 75 early fragments were searched again, about three times as hard and from another seed. In rev-vdW-DF2 that found a state over 0.1 eV lower (3% of a mean formation energy) in 6 of them, by at most 0.8 eV. The larger ones among them had had about 50 to 65 starts on PET-MAD, where later ones have 112."], "formation_energy_eV": {"reaction": "6 CH4(g) → chain-C6* + 12 H2(g)", "rev-vdW-DF2": 6.63, "r²SCAN+rVV10": 7.43, "optB88-vdW": 6.99, "RPBE": 8.71, "range": "2.08 eV, 28% of their mean size (0.80 eV without RPBE)", "signs": "agree"}, "formation_energy_per_atom_eV": {"rev-vdW-DF2": 1.11, "r²SCAN+rVV10": 1.24, "optB88-vdW": 1.17, "RPBE": 1.45}, "in_rev-vdW-DF2": {"bonded": "C to 3 Mo (×3); C to 4 Mo (×3)", "bonds_to_the_slab_Å": {"C1–Mo(s)": [2.12, 2.17, 2.23], "C2–Mo(s)": [2.26, 2.27, 2.56, 2.62], "C3–Mo(s)": [2.23, 2.3, 2.37], "C4–Mo(s)": [2.24, 2.41, 2.49, 2.54], "C5–Mo(s)": [2.22, 2.23, 2.33], "C6–Mo(s)": [2.14, 2.2, 2.22, 2.26]}, "own_bonds_Å": {"C1–C2": 1.39, "C2–C3": 1.45, "C3–C4": 1.51, "C4–C5": 1.49, "C5–C6": 1.44}, "bader_charge_e": -3.47, "bader_charges_e": {"C1": -0.68, "C2": -0.52, "C3": -0.47, "C4": -0.43, "C5": -0.53, "C6": -0.84}, "work_function_eV": {"clean": 4.45, "with_it": 4.67}, "d_band_centre_of_the_bonded_atoms_when_clean_eV": -0.2, "largest_move_of_a_slab_atom_Å": 0.21, "wavenumbers_cm-1": "170 260 348 362 380 390 414 442 469 497 517 530 545 762 849 978 1097 1334", "poses_and_their_eV_above_it_on_the_structures_mesh": [["C to 3 Mo (×3); C to 4 Mo (×3)", 0.0], ["C to 4 Mo (×2); C to 2 Mo; C to 3 Mo (×3)", 0.06], ["C to 4 Mo (×2); C to 3 Mo (×4)", 0.2], ["C to 4 Mo (×2); C to 3 Mo (×3); C to 2 Mo", 0.52], ["C to 4 Mo; C to 3 Mo (×5)", 0.55]], "structure_Å": "C1 0.00 0.00 0.42; C2 0.48 -1.31 0.41; C3 0.85 -2.68 0.69; C4 2.28 -3.09 0.46; C5 2.78 -4.49 0.63; C6 4.08 -4.87 0.17; Mo(s) -1.16 -0.53 -1.40; Mo(s) -0.22 1.88 -0.53; Mo(s) 1.85 0.09 -0.72; Mo(s) 0.86 -2.42 -1.53; Mo(s) -1.30 -3.20 0.08; Mo(s) 0.68 -4.95 0.04; Mo(s) 2.86 -4.24 -1.58; Mo(s) 3.74 -1.79 -0.64; Mo(s) 2.80 -6.74 0.05; Mo(s) 4.86 -6.16 -1.44; Mo(s) 5.70 -3.72 -0.65"}, "run_times": ["a search for a fragment's poses with the learned potential PET-MAD (72 atoms): 584 s on 16 vCPUs (Intel Xeon).", "relaxations with a learned potential, and not DFT (72 atoms): 17 s on one shared H100.", "rev-vdW-DF2 relaxation of a slab, 7 runs (66 to 72 atoms): 29 to 215 s each on 16 vCPUs (AMD EPYC, Intel Xeon).", "rev-vdW-DF2 single point on a slab, with a search for lower electronic states, 4 runs (66 to 72 atoms): 15 to 336 s each on 16 vCPUs (AMD EPYC).", "r²SCAN+rVV10 single point on a slab, with a search for lower electronic states, 2 runs (66 to 72 atoms): 109 to 123 s each on 16 vCPUs (AMD EPYC).", "optB88-vdW single point on a slab, with a search for lower electronic states, 2 runs (66 to 72 atoms): 31 to 46 s each on 16 vCPUs (AMD EPYC).", "RPBE single point on a slab, with a search for lower electronic states, 2 runs (66 to 72 atoms): 29 to 74 s each on 16 vCPUs (AMD EPYC, Intel Xeon).", "rev-vdW-DF2 force constants of an adsorbate by finite differences in the DFT code (72 atoms): 584 s on 16 vCPUs (AMD EPYC)."]}